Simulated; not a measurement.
{"formula": "Ra2Cu2O3", "space_group": "C2/m", "property": "band gap", "method": {"name": "HSE06, without phonons or spin–orbit coupling, but for the values that name the coupling", "program": "dft", "known_error": "In our tests on 80 compounds of Cu or Ag, HSE06 missed the measured gap by 0.35 eV on average, and was usually too narrow."}, "notes": ["The change that spin–orbit coupling makes to the gap is from HSE06 made self-consistent with it.", "Coordinates of k are in the reciprocal axes of the conventional cell.", "The remaining notes are on the crystal's structure and ground state.", "Nearly all the compounds of Ra from which the hull is built are copies of like elements' compounds, so a missing competing phase is likelier than usual.", "r²SCAN binds monovalent Cu in oxides too weakly against divalent Cu and the metal, by about 0.1 eV for each Cu atom in our test against measurement. So it makes Cu₂O unstable against CuO and Cu, though the real one is stable."], "values": {"band_gap_eV": 3.09, "gap_type": "indirect", "valence_top_at": "zone-boundary point k = (0.5, 0.5, 0)", "conduction_bottom_at": "Γ", "least_direct_gap_eV": 3.41, "least_direct_gap_at": "Γ", "band_gap_with_spin_orbit_eV": 3.04, "least_direct_gap_with_spin_orbit_eV": 3.4}, "structure": {"cell": {"a": 13.588, "b": 4.211, "c": 5.659, "beta": 101.41}, "sites": [["Ra", "4i", 0.3664, 0, 0.7078], ["Cu", "4i", 0.0839, 0, 0.7887], ["O", "2a", 0, 0, 0], ["O", "4i", 0.1693, 0, 0.5922]], "relaxed_in": "r²SCAN", "starting_structure": "a guess, made by putting other elements into another crystal's structure, with its cell estimated from like compounds, by learned potentials and a fit to DFT's volumes"}, "ground_state": {"method": "r²SCAN", "program": "dft", "energy_above_hull_meV_per_atom": 3, "band_gap_eV": 1.8, "band_gap_with_spin_orbit_eV": 1.77, "magnetic_order": "none"}, "run_times": {"this_property": ["HSE06 single point with band energies, 2 runs (7 atoms): 8 s (36 k-points, bands at 1 k-point) and 14 s (72 k-points, bands at 4 k-points) on 16 vCPUs (Intel Xeon).", "HSE06+SOC single point with band energies (7 atoms, 36 k-points, bands at 1 k-point): 4.2 min on 32 vCPUs (Intel Xeon).", "Together these used 2.3 vCPU-hours."]}}